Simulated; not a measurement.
{"formula": "ZnH2Cl2", "space_group": "P4_2/mmc", "property": "orbital make-up of the electronic states", "method": {"name": "r²SCAN+rVV10, with Löwdin's projections of the states", "program": "our DFT code", "known_error": "In our tests on 61 crystals, our DFT code and VASP agreed within 0.05 eV on a centre and 1 point on a share nine times in ten, but another choice of orbitals often changes a share by 10 to 60% of itself, and typically moves a centre by 0.1 eV, or by 0.3 for an early metal's d and 0.7 for a metal's p."}, "notes": ["Our DFT code projects the states on free atoms' orbitals, made orthogonal by Löwdin's method, and our own script averages over energy, so counts and shares are approximate.", "A shell's centre is the mean energy of the middle 80% of its filled states, over all its element's atoms, and its marks are the means around their 10% and 90% points. Its count includes its share of the bonds, so a formally empty shell has one too.", "In our tests against measurement (in arXiv:1505.05245 and arXiv:2007.11150), r²SCAN put the d states of Zn and Cd 1.6 to 3.2 eV too high.", "Energies are from the valence-band top, and states are counted down to −12 eV, or −17 for Zn 3d and Cl 3p. A shell may have gaps between its marks, so its centre is a mean and needn't be a level. Weight in a distant band can pull a mark far out, and the centre too.", "The shares of the highest filled and the lowest empty state are means over any states that are degenerate with them. Those within 0.3 eV can differ, since a flatter band nearby can outweigh that state.", "The remaining notes are on the crystal's structure and ground state.", "The gap in r²SCAN+rVV10 is typically 20 to 30% too narrow, by our tests."], "caution": "Some of these results are doubtful; see the notes after them.", "values": {"filled_shells": {"Zn 3d": {"electrons_per_atom": 10.0, "centre_eV": -4.88, "lower_mark_eV": -5.2, "upper_mark_eV": -3.5}, "H 1s": {"electrons_per_atom": 1.0, "centre_eV": -3.0, "lower_mark_eV": -3.6, "upper_mark_eV": -1.9}, "Cl 3p": {"electrons_per_atom": 5.6, "centre_eV": -1.5, "lower_mark_eV": -4.2, "upper_mark_eV": -0.3}}, "shares_within_0.3_eV_of_the_valence_band_top_percent": {"Cl 3p": 94, "Zn 3d": 5, "H 1s": 1}, "shares_within_0.3_eV_of_the_conduction_band_bottom_percent": {"Cl 3p": 21, "the rest": 79}, "shares_of_the_highest_filled_state_percent": {"Cl 3p": 93, "Zn 3d": 7}, "shares_of_the_lowest_empty_state_percent": {"Cl 3p": 20, "the rest": 80}}, "structure": {"cell": {"a": 3.668, "c": 13.462}, "sites": [["Zn", "2e", 0, 0, 0.25], ["H", "4k", 0.1015, 0.5, 0.5], ["Cl", "4i", 0, 0.5, 0.15]], "relaxed_in": "r²SCAN+rVV10", "starting_structure": "a calculated one from the Alexandria database"}, "ground_state": {"method": "r²SCAN+rVV10", "program": "our DFT code", "energy_above_hull_meV_per_atom": 6, "magnetic_order": "none"}, "notes_on_the_results": {"notes": ["The rest of the states lies in shells that aren't named, such as most elements' outer s, or in no orbital, as between the atoms. At the conduction-band bottom it is so large that the named shells are a poor description. Most metals' empty p shells aren't projected on, so their neighbours' counts and shares take in part of that weight.", "The remaining notes are on the crystal's structure and ground state.", "The crystal's relaxation began in space group C2/c with 10 atoms in the primitive cell, and ended within 0.03 Å of the higher symmetry of space group P4_2/mmc."]}, "run_times": {"this_property": ["Our DFT code, r²SCAN+rVV10 single point with density of states (10 atoms, 147 k-points, 1,125-point k-mesh for the density of states): 26 s on 16 vCPUs (Intel Xeon)."]}}